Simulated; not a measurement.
{"material": "amorphous In₄₄Sn₂₈Al₂₁Ga₇ oxide", "family": "amorphous oxide semiconductors", "design": {"base": "In", "second": "Al", "second_percent": 21, "third": "Ga", "third_percent": 7, "fourth": "Sn", "fourth_percent": 28}, "nominal_atomic_percent": {"Al": 7.95, "Ga": 2.65, "In": 16.67, "O": 62.12, "Sn": 10.61}, "method": "The learned potential PET-MAD-S 1.6 cooled 6 melts of about 100 atoms (starting temperature 3400 to 4000 K) at 75 to 87 K/ps, with its pressure corrected to DFT's, to 45% of their starting temperature, and then to 300 K in a few ps. r²SCAN+rVV10 then relaxed each glass's atoms and volume at 0 K. Springs kept the hot anions from pairing. So fast a quench leaves more disorder than a real glass has, and the composition may really crystallise or unmix. VASP then calculated the cells in r²SCAN+rVV10 at one k-point, without spin. A cell counts as relaxed if no force is over 0.15 eV/Å. A learned potential proposes how the ions follow a strain or a field, and directions in which it slides are pinned. That can leave one cell's modulus a fifth too high. The moduli are Voigt's averages, an upper bound. Neighbours are counted within 1.32 times the cation's usual distance to its three nearest anions, and their means are over the cations. The mean bond length averages each kind of bond's median. The formation energy is from the elements' crystals and molecules, whose runs had their own cutoff and k-meshes, with no correction. The electrons' responses are plain r²SCAN's. ε∞ is from our DFT code, by perturbation theory on a 3×3×3 mesh, with the cells as VASP had relaxed them. The ions' part of κ is VASP's, with Born charges from a finite field at one k-point. The spectrum is VASP's, of independent electrons on a 3×3×3 mesh, with the empty bands raised by HSE06's shift. Tauc's line is fitted where α is 30,000 to 200,000 per cm, and no gap is given where it ends well below the cells' lowest transitions. The index is at 633 nm, from our DFT code's ε∞, with that spectrum's dispersion.", "check_against_measurements": {"summary": "Against measurements on dense films and bulk glasses of oxides and oxynitrides, this method's mean error, and its root-mean-square error in a change, were: density 1% low and 5% (45 cases); Young's modulus 18% low and 21% (29 cases); index 1% high and 3% (34 cases); dielectric constant κ 3% low and 37% (76 cases); Tauc gap 13% low and 23% (31 cases, and 1 with no value). Over amorphous materials of all sorts, they were 1% high and 2% for 50 bond lengths, and 1% high and 13% for 53 coordination numbers. No formation energy or thermal conductivity was compared. Those cases had ε∞ from VASP's finite field at one k-point, so the index and κ with our DFT code's ε∞ haven't been compared with measurements.", "properties": {"density": {"bar": "met", "least_change_taken_as_resolved": "12%"}, "Young's modulus": {"bar": "missed, with an error in a change of 21% (23% among films), against a bar of 11% and 64% for predicting no change", "least_change_taken_as_resolved": "26%"}, "refractive index": {"bar": "missed, with an error in a change of 4.1% among films, against a bar of 3.5% and 19% for predicting no change", "least_change_taken_as_resolved": "7%"}, "dielectric constant κ": {"bar": "missed, with an error in a change of 37% (45% among films), against a bar of 15% and 90% for predicting no change", "least_change_taken_as_resolved": "57%"}, "mean bond length": {"bar": "missed, with an error in a change of 2.7% among films, against a bar of 2% and 22% for predicting no change", "least_change_taken_as_resolved": "4%"}, "mean coordination number": {"bar": "missed, with an error in a change of 13% (15% among films), against a bar of 10% and 69% for predicting no change", "least_change_taken_as_resolved": "17%"}}}, "density_g_per_cm3": {"mean": 6.104, "standard_error": 0.044, "cells": 6}, "youngs_modulus_gpa": {"mean": 127.462, "standard_error": 3.701, "cells": 6}, "refractive_index": {"mean": 2.057, "standard_error": 0.012, "cells": 4}, "static_dielectric_constant": {"mean": 14.229, "standard_error": 0.573, "cells": 4}, "mean_coordination": {"mean": 5.496, "standard_error": 0.05, "cells": 6}, "mean_bond_length_angstrom": {"mean": 2.058, "standard_error": 0.005, "cells": 6}, "formation_energy_ev_per_atom": {"mean": -2.072, "standard_error": 0.004, "cells": 6}, "reuss_lower_bound_on_youngs_modulus_gpa": 120.193, "neighbours": {"Al": {"O": {"number": 4.667, "median_distance_angstrom": 1.815}}, "Ga": {"O": {"number": 4.625, "median_distance_angstrom": 1.889}}, "In": {"O": {"number": 5.84, "median_distance_angstrom": 2.169}}, "O": {"Al": {"number": 0.599, "median_distance_angstrom": 1.815}, "Ga": {"number": 0.198, "median_distance_angstrom": 1.889}, "In": {"number": 1.561, "median_distance_angstrom": 2.169}, "Sn": {"number": 0.992, "median_distance_angstrom": 2.065}}, "Sn": {"O": {"number": 5.797, "median_distance_angstrom": 2.065}}}, "notes_on_the_results": {"remarks": ["HSE06's highest filled and lowest empty levels at Γ, which may be a defect's, lie 2.84, 2.65, 2.41, 2.68 eV apart in the cells. It puts the six levels on each side of the gap 1.12 eV further apart, on average, than r²SCAN does.", "No Tauc gap is given, since the fitted line ends below the cells' lowest transitions.", "The cells' own indices are 2.039, 2.045, 2.092, 2.052, and those cells' mean density is 6.122 g/cm³."]}, "run_times": ["r²SCAN response to a field in our DFT code, 4 runs (98 to 103 atoms): 27 to 35 s each on one H100."]}